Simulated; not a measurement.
{"formula": "RbNaIrCl6", "space_group": "P312", "property": "Bader charges", "method": {"name": "r²SCAN+rVV10, with Bader's analysis of the density", "program": "our DFT code", "known_error": "In our tests on over 100 crystals, our DFT code's and VASP's mean charges of an element differed by 0.01 e in the median, and by about 0.3 e at most, in perchlorates, where our DFT code's match a calculation with all the electrons."}, "notes": ["A Bader charge is not an oxidation state: in a salt it's usually smaller, and in an alloy it also counts how the atoms share the space.", "Our own script averages the atoms' charges, and gives any maximum of the density on a bond between two like atoms of a non-metal or metalloid to those atoms.", "The values leave out spin–orbit coupling.", "The remaining notes are on the crystal's structure and ground state.", "Without a U, the gap in r²SCAN+rVV10 of a compound with moments on an open d shell can be several times too narrow.", "The magnetic orders were compared without spin–orbit coupling, which is strong on Ir, and can change which is lowest.", "r²SCAN+rVV10 can choose the wrong magnetic order, or give one to a crystal that really has none."], "values": {"mean_charges_e": {"Rb": 0.89, "Na": 0.88, "Ir": 1.29, "Cl": -0.51}, "mean_basin_volumes_Å3": {"Rb": 28.5, "Na": 9.1, "Ir": 14.0, "Cl": 32.7}}, "structure": {"cell": {"a": 6.722, "c": 6.854}, "sites": [["Rb", "1a", 0, 0, 0], ["Na", "1d", "1/3", "2/3", 0.5], ["Ir", "1f", "2/3", "1/3", 0.5], ["Cl", "6l", 0.387, 0.0473, 0.6961]], "relaxed_in": "r²SCAN+rVV10", "starting_structure": "a calculated one from the Alexandria database"}, "ground_state": {"method": "r²SCAN+rVV10", "program": "our DFT code", "energy_above_hull_meV_per_atom": 82, "magnetic_order": "antiferromagnetic"}, "notes_on_the_results": {"notes": ["The basins leave out 8% of the cell, where the density is under 0.001 electrons per bohr³.", "The remaining notes are on the crystal's structure and ground state.", "Spin–orbit coupling takes the ground state's largest spin moment from 0.55 to 0.29 μB."]}, "run_times": {"this_property": ["Our DFT code, r²SCAN+rVV10 single point with Bader charges (18 atoms, 256 k-points, spin-polarised): 2.2 min on 16 vCPUs (Intel Xeon)."]}}